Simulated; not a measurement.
{"formula": "Tb3WO6(BO3)", "space_group": "P6_3", "property": "point defect", "of": {"defect": "Be on B's site"}, "method": {"name": "HSE06 supercell at one k-point, with the atoms held where r²SCAN left them after a search in PBEsol, and corrected for its size", "program": "VASP 6.6.1, with our DFT code for the band gap and the permittivities, and pydefect 0.10.1 for the correction", "known_error": "Only two deep acceptors' levels were checked, which were 0.06 and 0.13 eV deeper than measured; it binds localised holes less deeply than our study in r²SCAN, by up to 2 eV in the widest gaps."}, "notes": ["Charges from +1 to −1 were calculated, in a supercell of 84 atoms whose images lie 10.0 Å apart. There, at one mean-value k-point, away from Γ, VASP relaxed nine defect structures with PBEsol, and then, with r²SCAN, the best at each charge that the defect held. A relaxation stops, often at its first step in the second functional, once it is predicted to gain under 4 meV more in the first or 8 meV in the second, and that gain is counted. One that runs out of steps may have up to 50 meV left. The size correction (after Kumagai and Oba) uses a static permittivity of 14.2 to 15.8 by axis.", "A real Tb ion may take a hole itself, and turn tetravalent, so a state or level that has holes on other atoms may not be real.", "This Be has no valence electron left to give once the defect's charge is −1, so at +1 the further holes are on the host's atoms. Only the nearest neighbours are listed, so longer bonds may be left out.", "The remaining notes are on the crystal's structure and ground state.", "Tb is calculated as trivalent, with its 4f electrons held in the core, so their moment and levels are left out. Its PAW file is pslibrary's, regenerated with an added f projector that was set by agreement with VASP.", "Tb's filled 4f level can really lie above the anions' bands, and narrow the gap greatly.", "The gap in r²SCAN is usually too narrow, unless a real 4f level lies inside it.", "The ground state's values with spin–orbit coupling are our DFT code's without it, plus the changes that VASP finds in r²SCAN, since our DFT code can't add it with our PAW files that hold 4f electrons in the core."], "caution": "Some of these results are doubtful; see the notes after them.", "structure": {"cell": {"a": 8.478, "c": 5.363}, "sites": [["Tb", "6c", 0.0833, 0.358, 0], ["W", "2b", "1/3", "2/3", 0.458], ["B", "2a", 0, 0, 0.3368], ["O", "6c", 0.0523, 0.181, 0.3462], ["O", "6c", 0.1337, 0.619, 0.2245], ["O", "6c", 0.1977, 0.7315, 0.6653]], "relaxed_in": "r²SCAN", "starting_structure": "a calculated one from the Materials Project"}, "values": {"host_band_gap_eV": 4.86, "stable_charges": [1, 0, -1], "transition_levels": [{"charges": "+1/0", "above_valence_band_eV": 0.86, "below_conduction_band_eV": 4.0}, {"charges": "0/-1", "above_valence_band_eV": 0.86, "below_conduction_band_eV": 4.0}]}, "ground_state": {"method": "r²SCAN", "program": "our DFT code", "energy_above_hull_meV_per_atom": 3, "magnetic_order_without_4f_moments": "none"}, "notes_on_the_results": {"notes": ["VASP then ran HSE06 on four of the defect's structures and on the perfect cell, with the atoms held. Those are the states that were stable in r²SCAN or might become so, and the hybrid hasn't tested any other charge. The valence-band top is the perfect cell's highest level, moved by r²SCAN's step from its k-point to the true top, and the gap of 4.9 eV is HSE06's by our DFT code. These values leave out spin–orbit coupling, which narrows the ground state's gap by 0.06 eV. The 4f electrons of Tb are held in the core, so any band edge, level or trapping that they would bring is left out.", "As the Fermi level rises through the gap, the defect's charge goes from +1 to 0, then −1. (+1/0) lies 0.86 eV above the valence-band top and 4.00 eV below the conduction-band bottom. (0/−1) lies 0.86 eV above the valence-band top and 4.00 eV below the conduction-band bottom.", "Counting from the valence-band top, the study from r²SCAN's energies, in the same gap, has (+1/0) unsettled at 0.27 eV; (0/−1) at 1.25 eV. That study's energy at a charge of 0 isn't plain r²SCAN's, whose self-interaction tends to spread a carrier. The trapped hole's energy is taken from its orbital, as calculated in the same structure without that carrier.", "At a charge of −1, it has 3 O at 1.51 Å, where B had 3 O at 1.37 Å. At a charge of 0, with one unpaired electron and 87% of the atoms' spin on two O, it has 3 O at 1.46 to 1.52 Å, where B had 3 O at 1.37 Å. At a charge of +1, it has 3 O at 1.40 to 1.53 Å, where B had 3 O at 1.37 Å, and lies 0.4 Å off the site, and two O have formed a bond of 1.56 Å.", "With self-interaction taken out, the study in r²SCAN traps a hole 1.25 eV from the valence-band top, at a charge of 0. Methods can differ by half an eV or more on such a carrier, even on one structure.", "The charge 0 is stable by only 0.01 eV, which is within this method's error, so it may not be stable at all. In the study in r²SCAN, the last hole at a charge of +1 is bound hardly more deeply, if at all, than one that traps itself in the perfect crystal, which gains 0.75 eV with its self-interaction avoided. So it may belong or pass to the host, and that charge may not be stable. In such a compound of W, HSE06's gap may be too wide as well as too narrow, and the levels' depths err with it."]}, "run_times": {"this_property": ["Our DFT code, r²SCAN single point (28 atoms, 45 k-points): 21 s on 4 vCPUs (AMD EPYC).", "Our DFT code, HSE06 single point with band energies (28 atoms, 36 k-points, bands at 2 k-points): 3.3 min on 16 vCPUs (Intel Xeon).", "Our DFT code, r²SCAN single point with band energies (28 atoms, 96 k-points, bands at 4 k-points): 22 s on 4 vCPUs (Intel Xeon).", "Our DFT code, r²SCAN DFPT Γ-point phonons, permittivity and Born charges with their ground state (28 atoms, 45 k-points): 39 min on 4 vCPUs (AMD EPYC 9R45).", "pydefect, finite-size charge corrections, 14 runs: 2 to 4 s each on 4 vCPUs, summing to 37 s.", "Its runs, timed or not, include those on the perfect crystal, and the semilocal search for the defect's structures."]}}